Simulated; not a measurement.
{"formula": "NaYMnBr6", "space_group": "P-31c", "property": "altermagnetism and spin splitting", "method": {"name": "r²SCAN+U+rVV10 (U = 1.7 eV on Mn)", "program": "dft", "known_error": "Its classing of a given order agreed with a second analysis for all 137 antiferromagnets in our tests, so it is as sure as the calculated order and structure."}, "notes": ["These values belong to the calculated collinear order, which may well not be the real one, and another order would have others.", "The remaining notes are on the crystal's structure and ground state.", "In our tests on five chlorides and bromides, the gap in r²SCAN with a U was up to 1.5 eV too narrow.", "r²SCAN+U+rVV10 can choose the wrong magnetic order, or give one to a crystal that really has none."], "caution": "The crystal's structure or ground state is in some doubt; see the notes after the results.", "values": {"is_altermagnet": false, "largest_spin_moment_within_a_sphere_μB": 4.56}, "structure": {"cell": {"a": 6.947, "c": 12.87}, "sites": [["Na", "2b", 0, 0, 0], ["Y", "2c", "1/3", "2/3", 0.25], ["Mn", "2d", "2/3", "1/3", 0.25], ["Br", "12i", 0.0106, 0.3575, 0.6284]], "relaxed_in": "r²SCAN+U+rVV10 (U = 1.7 eV on Mn)", "starting_structure": "a calculated one from the Alexandria database"}, "ground_state": {"method": "r²SCAN+U+rVV10", "program": "dft", "energy_above_hull_meV_per_atom": 6, "magnetic_order": "antiferromagnetic", "kind_of_order_is_decided_in_this_method": false}, "notes_on_the_results": {"notes": ["In the calculated order, spins are parallel out to 6.95 Å, and opposed in all of the Mn–Mn pairs at 7.58 Å and in all at 10.28 Å. The real crystal's pattern can be another.", "It isn't an altermagnet, since an inversion takes one spin's atoms to the other's, which makes the two spins' bands the same at every k-point. None of the orders that were searched is one.", "The remaining notes are on the crystal's structure and ground state.", "The magnetic order is undecided, since the lowest states are too close to rank with confidence.", "The gap depends on the order: in r²SCAN+U+rVV10 and on the same k-points, another state, with a net moment of 5.0 μB per formula unit, has a gap that is 0.07 eV narrower."]}}